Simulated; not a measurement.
{"formula": "LiTaO2F2", "space_group": "P2_1/c", "property": "refractive index and optical absorption", "method": {"name": "r²SCAN by independent particles, moved to HSE06's gap, without excitons, local fields, phonons or spin–orbit coupling", "program": "dft", "known_error": "In our tests on 54 crystals with direct gaps over 1.2 eV, it missed the refractive index measured below the gap by 3% on average, while Abbe numbers were about a quarter too high, and absorption near the edge was often only half the measured."}, "notes": ["The onsets share the error of HSE06's gap. In our tests on 35 oxides of early transition metals to which it gave over 4 eV, HSE06's gap was always wider than the measured one, mostly an edge of absorption, by 1.0 eV on average.", "Coordinates of k are in the reciprocal axes of the conventional cell.", "The remaining notes are on the crystal's structure and ground state.", "In a wide-gap oxide of Ti, V, Nb, Ta, Mo or W, the gap in r²SCAN is typically 0 to 15% below the measured edge of absorption, by our tests."], "structure": {"cell": {"a": 7.539, "b": 5.056, "c": 7.286, "beta": 102.2}, "sites": [["Li", "4e", 0.146, 0.2302, 0.3408], ["Ta", "4e", 0.3308, 0.7366, 0.1774], ["O", "4e", 0.3004, 0.6131, 0.9294], ["O", "4e", 0.4465, 0.0739, 0.8001], ["F", "4e", 0.0906, 0.5693, 0.1923], ["F", "4e", 0.1889, 0.0634, 0.0844]], "relaxed_in": "r²SCAN", "starting_structure": "a guess, made by putting other elements into another crystal's structure, and relaxing or resizing it with learned potentials"}, "values": {"refractive_index_at_long_wavelengths": 1.83, "electronic_permittivity": 3.33, "refractive_index_at_589_nm": 1.86, "refractive_index_at_589_nm_by_polarisation": {"at 3° from a": 1.79, "along b": 1.83, "nearly perpendicular to the ab plane": 1.95}, "birefringence_at_long_wavelengths": 0.145, "birefringence_at_589_nm": 0.161, "abbe_number": 37, "onset_of_direct_absorption_at_1_per_μm_eV": 5.88, "onset_above_band_gap_eV": 0.08, "onset_of_direct_absorption_at_10_per_μm_eV": 5.97, "direct_absorption_at_589_nm_per_μm": 0, "efficiency_of_an_ideal_solar_cell_0.5_μm_thick_by_direct_absorption_percent": 0.0}, "ground_state": {"method": "r²SCAN", "program": "dft", "energy_above_hull_meV_per_atom": 7, "magnetic_order": "none"}, "notes_on_the_results": {"notes": ["Every transition is moved up by 1.14 eV, which makes the least direct gap 5.88 eV, as in HSE06. The band gap in HSE06 is 5.80 eV, and without phonons nothing is absorbed between the two.", "The transition across r²SCAN's least direct gap, at a point near k = (0.33, 0, −0.4), is weak: its Kane energy 2|p|²/m is 0.06 eV, as a mean over polarisations. The first transition at that point whose mean Kane energy is 1 eV or more lies 0.71 eV higher. But absorption is strong just above that gap, so the transition across the least direct gap doesn't describe the edge.", "Some polarisation reaches 1 per μm at 5.88 eV, and at 6.10 eV all of them do, a spread of 0.22 eV. The first polarisation lies along b and the last at 6° from a, 90° apart.", "Up to 13 eV, the mean ε₂, smoothed by 0.1 eV, has peaks of 5.1 at 6.6 eV, 4.6 at 7.5 eV and 4.4 at 12.5 eV."]}, "run_times": {"this_property": ["HSE06 single point with band energies (24 atoms, 24 k-points, bands at 6 k-points): 21 s on 16 vCPUs (Intel Xeon).", "r²SCAN single point with independent-particle optics (24 atoms, 60 k-points, 30-point k-mesh for the optics, 167 bands, k·p interpolation between the k-points): 2.3 min on 4 vCPUs (Intel Xeon).", "r²SCAN single point with independent-particle optics (24 atoms, 60 k-points, 1 k-point for the optics, 62 empty bands): 37 s on 4 vCPUs (Intel Xeon).", "Together these used 17 vCPU-minutes."]}}